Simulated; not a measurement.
{"reaction": "La(tBu)3 → La(tBu)2 + tBu", "what": "Loss of tBu from tris(tert-butyl)lanthanum as a radical, in the gas", "ligands": {"tBu": "tert-butyl"}, "about": "Each species is calculated as one uncharged molecule in vacuum, in its lowest form found, whatever its form in a real solid, liquid or vapour. Molecules are chosen to fill series, and some have never been made.", "series": ["Loss of tBu from M(tBu)3 as a radical, in the gas", "Loss of X from LaX3 as a radical, in the gas", "Loss of tBu from La(tBu)Z2 as a radical, in the gas"], "method": {"program": "The DFT code, in Gaussian basis sets, with all electrons and scalar relativity (X2C).", "structures": "Shapes, conformers and spins were searched with the learned potential OrbMol-v2. The lowest few of each spin were then relaxed in PBE0-D3(BJ), which also gave the harmonic vibrations. That used x2c-TZVPPall on C and H, and the energies' basis on other atoms.", "energies": "Single points on those structures, each with a search for lower electronic states, in x2c-TZVPPall (quadruple zeta from K on) with added diffuse functions, and with no counterpoise correction. Open shells are unrestricted, and so is a singlet where that lowers it. Each species has the spin that is lowest in ωB97M-V, which is the main method. ωB97M(2) is a double hybrid. Its second-order term can fail badly for a partly filled d shell, above all in the first row.", "CCSD(T)": "On restricted Hartree–Fock orbitals, in x2c-TZVPPall, plus MP2's change on going to x2c-QZVPPall with added diffuse functions. Hf to Hg instead have cc-pwCVTZ-PP and cc-pwCVQZ-PP, with core potentials. The valence is correlated, with any shells just under it, and the rest is frozen. It isn't extrapolated to a complete basis.", "thermal_terms": "An ideal gas at 1 bar, of rigid rotors with PBE0-D3(BJ)'s unscaled harmonic vibrations. The entropy of modes under about 100 cm⁻¹ is damped by Grimme's formula. Only one conformer counts, so entropies and free energies of floppy molecules are rough. All the methods share these terms, and the spin–orbit shift.", "charges_and_bond_orders": "Intrinsic charges and spin populations come from the DFT code's own form of intrinsic atomic orbitals, and bond orders are Wiberg–Mayer indices in similar orbitals.", "spin_orbit_coupling": "Its shift is that of self-consistent two-component PBE0, in a triple-zeta basis with spin–orbit core potentials on heavy atoms. A light degenerate radical has its first-order lowering instead, and a free F, Cl or Br atom has its hydride's shift plus that lowering (an atom's from the DFT code's built-in PBE atom)."}, "check_against_measurements": "This reaction counts as unchecked, as the check had too few cases like it. On 30 measured transition metals' bond enthalpies (nearly all to F, Cl or methyl, and none of them to Zr or Hf), ωB97M-V is off by a mean of 18 kJ/mol (4.8%), and passes the marks that were set beforehand.", "check_of_the_search": "Of 139 random reactions that were searched again, with 2.5 times the effort and other random starts, 0 of 263 species and 2 of 32 saddles came out over 4 kJ/mol lower. The largest fall in a barrier was 41 kJ/mol (13%). The reaction enthalpies moved by a mean of 0.1 kJ/mol (0.04%). That leaves out 1 whose repeat hadn't ended.", "doubts": ["Some of these results are doubtful; see the notes after them."], "products_less_reactants": {"enthalpy_at_298_K_kJ_per_mol": {"ωB97M-V": 240.7, "PBE0-D3(BJ)": 220.1, "r²SCAN-D4": 206.1, "ωB97M(2)": 229.8, "CCSD(T)": 230.8}, "agreement": "The 5 values agree on its sign. They span 35 kJ/mol, or 14% of ωB97M-V's.", "its_parts_kJ_per_mol": {"ωB97M-V electronic energy": 243.4, "spin–orbit shift": 0.2, "PBE0-D3(BJ) zero-point energy": -2.5, "heating to 298 K": -0.4}, "PBE0-D3(BJ)_entropy_at_298_K_J_per_mol_K": 192, "ωB97M-V_Gibbs_energy_at_1_bar_kJ_per_mol": {"298 K": 183, "500 K": 142, "700 K": 102}, "D3(BJ)_dispersion's_part_of_PBE0's_value_kJ_per_mol": 20.4}, "the_broken_bond_in_PBE0-D3(BJ)": {"ligand": "tBu", "distances_Å": {"La–C": 2.463}, "bond_order": 0.72, "relaxed_force_constant_N_per_m": 126, "ligand's_intrinsic_charge_e": -0.32, "ligand's_Bader_charge_e": -0.59, "electronic_energy_to_part_the_unrelaxed_fragments_kJ_per_mol": 263, "their_relaxation_afterwards_kJ_per_mol": {"the rest": -11, "the ligand": -30}}, "ceilings_on_the_rate": {"method": "A rough ceiling, as no path was searched: the equilibrium constant, times the rate at which the two products would rejoin if every collision of hard spheres 5 Å across did so, and at most kT/h. A barrier to rejoining, a change of spin or the need to line up makes the real rate lower, perhaps by powers of ten. It's the forward rate alone, in the high-pressure limit, so a small molecule at a reactor's pressure can be far slower, and a surface far faster. The rates aren't checked against measurements, and an error of 10 kJ/mol changes one 8-fold at 300 °C. The methods share their entropies, whose error can be tenfold too, and isn't in the spread.", "200 °C": {"log10_of_the_rate_per_s": {"ωB97M-V": -6.6, "PBE0-D3(BJ)": -4.3, "r²SCAN-D4": -2.8, "ωB97M(2)": -5.4, "CCSD(T)": -5.5}, "spread_across_methods_in_powers_of_ten": 3.8, "in_ωB97M-V": {"set_by": "the products' parting", "ΔH_kJ_per_mol": 238, "log10_of_the_prefactor_of_exp(−ΔH/RT)_per_s": 19.7}}, "300 °C": {"log10_of_the_rate_per_s": {"ωB97M-V": -1.9, "PBE0-D3(BJ)": 0.0, "r²SCAN-D4": 1.2, "ωB97M(2)": -0.9, "CCSD(T)": -1.0}, "spread_across_methods_in_powers_of_ten": 3.2, "in_ωB97M-V": {"set_by": "the products' parting", "ΔH_kJ_per_mol": 237, "log10_of_the_prefactor_of_exp(−ΔH/RT)_per_s": 19.7}}, "400 °C": {"log10_of_the_rate_per_s": {"ωB97M-V": 1.3, "PBE0-D3(BJ)": 2.9, "r²SCAN-D4": 4.0, "ωB97M(2)": 2.2, "CCSD(T)": 2.1}, "spread_across_methods_in_powers_of_ten": 2.7, "in_ωB97M-V": {"set_by": "the products' parting", "ΔH_kJ_per_mol": 235, "log10_of_the_prefactor_of_exp(−ΔH/RT)_per_s": 19.6}}}, "species": [{"species": "La(tBu)3", "name": "tris(tert-butyl)lanthanum", "formula": "C12H27La", "spin": "singlet", "starts_relaxed": {"by the learned potential": 32, "by DFT, until clearly higher": 2}, "in_PBE0-D3(BJ)": {"bonds_to_the_centre": [{"ligand": "tBu", "count": 3, "distances_Å": {"La–C": 2.463}, "bond_order": 0.72, "relaxed_force_constant_N_per_m": 126, "ligand's_intrinsic_charge_e": -0.32}], "angles_degrees": {"C–La–C": [118, 119]}, "centre's_charge_e": {"intrinsic": 0.97, "Bader": 1.76}, "dipole_moment_D": 1.14, "highest_filled_level_eV": -5.04, "orbital_gap_eV": 3.97, "zero_point_energy_kJ_per_mol": 928.6, "entropy_at_298_K_J_per_mol_K": 618, "strongest_harmonic_infrared_bands_[cm⁻¹,km/mol]": [[2768, 389], [2945, 744], [2975, 621], [3043, 85], [3086, 157]], "atoms_Å": "La 0.000 0.000 0.000; C 2.777 -0.268 2.280; C 2.033 -0.849 1.102; C 2.917 -1.018 -0.116; C 1.331 -2.141 1.434; H 2.121 -0.124 3.145; H 3.211 0.707 2.039; H 3.613 -0.904 2.618; H 3.451 -0.095 -0.365; H 2.350 -1.308 -1.017; H 3.679 -1.805 0.007; H 0.508 -2.397 0.717; H 0.875 -2.119 2.427; H 1.971 -3.035 1.383; C -2.187 2.661 1.058; C -1.610 1.294 1.342; C -0.918 1.225 2.687; C -2.629 0.192 1.209; H -2.660 2.707 0.073; H -2.953 2.966 1.792; H -1.414 3.435 1.082; H -1.615 1.293 3.538; H -0.375 0.276 2.837; H -0.185 2.029 2.811; H -3.301 0.350 0.361; H -2.172 -0.821 1.062; H -3.254 0.038 2.102; C 1.218 0.675 -3.324; C 0.041 0.341 -2.439; C -0.474 -1.059 -2.658; C -1.082 1.350 -2.562; H 1.625 1.665 -3.091; H 0.961 0.690 -4.396; H 2.034 -0.044 -3.205; H -1.085 -1.447 -1.802; H -1.168 -1.162 -3.506; H 0.336 -1.778 -2.806; H -0.726 2.376 -2.424; H -1.590 1.316 -3.540; H -1.882 1.191 -1.819"}}, {"species": "La(tBu)2", "name": "bis(tert-butyl)lanthanum", "formula": "C8H18La", "spin": "doublet", "⟨S²⟩_in_ωB97M-V": 0.751, "starts_relaxed": {"by the learned potential": 32, "by DFT, until clearly higher": 5}, "in_PBE0-D3(BJ)": {"bonds_to_the_centre": [{"ligand": "tBu", "count": 2, "distances_Å": {"La–C": 2.416}, "bond_order": 0.8, "relaxed_force_constant_N_per_m": 142, "ligand's_intrinsic_charge_e": -0.25}], "angles_degrees": {"C–La–C": [107]}, "centre's_charge_e": {"intrinsic": 0.5, "Bader": 1.16}, "centre's_intrinsic_spin_population": 0.98, "dipole_moment_D": 0.59, "highest_filled_level_eV": -3.29, "orbital_gap_eV": 1.97, "zero_point_energy_kJ_per_mol": 620.1, "entropy_at_298_K_J_per_mol_K": 497, "strongest_harmonic_infrared_bands_[cm⁻¹,km/mol]": [[1514, 47], [2829, 58], [2868, 80], [2956, 366], [2983, 519]], "atoms_Å": "La 0.000 0.000 0.000; C -0.829 -2.614 -1.164; C -0.621 -2.314 0.305; C -1.938 -1.918 0.933; C 0.093 -3.412 1.052; H -1.675 -3.293 -1.349; H 0.059 -3.053 -1.623; H -1.078 -1.708 -1.758; H -1.853 -1.750 2.012; H -2.738 -2.656 0.771; H -2.366 -0.989 0.490; H -0.473 -4.357 1.063; H 0.272 -3.136 2.095; H 1.066 -3.629 0.601; C 2.187 1.353 -1.300; C 1.599 0.056 -1.810; C 2.433 -1.107 -1.316; C 1.370 0.047 -3.299; H 2.178 1.423 -0.187; H 1.654 2.230 -1.682; H 3.253 1.474 -1.542; H 2.353 -1.259 -0.218; H 3.511 -0.966 -1.486; H 2.141 -2.049 -1.783; H 0.892 -0.883 -3.621; H 0.721 0.871 -3.610; H 2.305 0.141 -3.874"}}, {"species": "tBu", "name": "tert-butyl radical", "formula": "C4H9", "smiles": "C[C](C)C", "spin": "doublet", "⟨S²⟩_in_ωB97M-V": 0.754}], "notes_on_the_results": {"doubts": ["The DFT code warned of La(tBu)2 in CCSD(T) (large singles), so that method's value is less sure."]}, "run_times": ["search over shapes, conformers and spins, with the learned potential OrbMol-v2, 3 runs (13 to 40 atoms): 9 to 319 s each on 4 vCPUs (AMD EPYC).", "PBE0-D3(BJ) relaxations and vibrations, in the DFT code, 2 runs (27 to 40 atoms): 748 to 1,475 s each on 16 vCPUs (AMD EPYC, Intel Xeon).", "single points in four functionals, with PBE0's charges and bond orders, in the DFT code, 2 runs (27 to 40 atoms): 542 to 650 s each on 16 vCPUs (AMD EPYC).", "PBE0-D3(BJ) relaxations and vibrations, in the DFT code (13 atoms): 42 s on 4 vCPUs (AMD EPYC).", "single points in four functionals, with PBE0's charges and bond orders, in the DFT code (13 atoms): 39 s on 4 vCPUs (AMD EPYC).", "PBE0 single points without and with spin–orbit coupling, in the DFT code (40 atoms): 53 s on 16 vCPUs (AMD EPYC).", "CCSD(T) in a triple-zeta basis, and MP2 in a quadruple-zeta one, in the DFT code, 2 runs (27 to 40 atoms): 120 to 165 s each on one H200.", "PBE0 single points without and with spin–orbit coupling, in the DFT code (27 atoms): 273 s on 8 vCPUs (AMD EPYC).", "PBE0 single points without and with spin–orbit coupling, in the DFT code (13 atoms): 26 s on 4 vCPUs (AMD EPYC).", "CCSD(T) in a triple-zeta basis, and MP2 in a quadruple-zeta one, in the DFT code (13 atoms): 83 s on 8 vCPUs (AMD EPYC).", "PBE0-D3(BJ) single points of the two unrelaxed fragments, in the DFT code (27 atoms): 50 s on 16 vCPUs (AMD EPYC)."]}